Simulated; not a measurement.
{"formula": "C12H10Br2", "space_group": "C2/c", "property": "band gap", "method": {"name": "HSE06, without phonons or spin–orbit coupling, but for the values that name the coupling", "program": "dft", "known_error": ""}, "notes": ["Coordinates of k are in the reciprocal axes of the conventional cell."], "values": {"band_gap_eV": 3.69, "gap_type": "indirect", "valence_top_at": "zone-boundary point k = (0.5, 0.5, 0)", "conduction_bottom_at": "Γ", "least_direct_gap_eV": 3.74, "least_direct_gap_at": "Γ", "band_gap_with_spin_orbit_eV": 3.69}, "structure": {"cell": {"a": 20.31, "b": 3.919, "c": 12.621, "beta": 95.69}, "sites": [["C", "8f", 0.0648, 0.1491, 0.354], ["C", "8f", 0.1362, 0.1608, 0.3967], ["C", "8f", 0.1585, 0.3021, 0.4935], ["C", "8f", 0.1843, 0.0217, 0.3358], ["C", "8f", 0.2263, 0.3206, 0.5326], ["C", "8f", 0.2495, 0.4713, 0.6306], ["H", "8f", 0.0348, 0.0176, 0.4087], ["H", "8f", 0.0444, 0.4066, 0.3428], ["H", "8f", 0.0594, 0.0185, 0.2774], ["H", "8f", 0.1675, 0.0955, 0.76], ["H", "8f", 0.2146, 0.4159, 0.1797], ["Br", "8f", 0.0943, 0.4837, 0.5789]], "relaxed_in": "r²SCAN+rVV10", "starting_structure": "a measured one from the Crystallography Open Database"}, "ground_state": {"method": "r²SCAN+rVV10", "program": "dft", "energy_above_hull_meV_per_atom": 121, "band_gap_eV": 3.02, "magnetic_order": "none"}, "notes_on_the_results": {"notes": ["Spin–orbit coupling doesn't change the gap in r²SCAN on this structure, and so is taken not to change HSE06's."]}, "run_times": {"this_property": ["HSE06 single point with band energies (48 atoms, 10 k-points, bands at 6 k-points): 21 s on 16 vCPUs (Intel Xeon).", "r²SCAN single point (48 atoms, 20 k-points): 9 s on 4 vCPUs (Intel Xeon).", "r²SCAN single point (48 atoms, 80 k-points): 11 s on 16 vCPUs (AMD EPYC).", "r²SCAN single point with band energies, 2 runs (48 atoms, 20 k-points): 8 s (bands at 12 k-points) and 10 s (bands at 62 k-points) on 16 vCPUs (AMD EPYC).", "r²SCAN+SOC single point with band energies (48 atoms, 20 k-points, with a search for the band edges over many further k-points): 20 s on 16 vCPUs (AMD EPYC).", "Together these used 19 vCPU-minutes.", "Of these, the runs added for a study of the band edges with spin–orbit coupling (methods run: r²SCAN, r²SCAN+SOC) used 14 vCPU-minutes.", "A calculation may also rest on runs that weren't added for it."]}}